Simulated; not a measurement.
{"formula": "PbInNpCl6", "space_group": "P-31c", "property": "band gap", "method": {"name": "HSE06, without phonons or spin–orbit coupling", "program": "dft", "known_error": "We have no test on such magnets, and in our tests on four magnetic dioxides of actinides HSE06 missed the measured gap by 0.3 eV on average."}, "notes": ["Spin–orbit coupling, which is left out, splits a partly filled f shell, and may change this gap markedly.", "The remaining notes are on the crystal's structure and ground state.", "A partly filled 5f shell has several states in r²SCAN, and a calculation can end in one that is up to 0.1 eV per atom above the lowest, with another gap and another ranking of the magnetic orders.", "The ground state's moments on neptunium are the spins alone, without the orbital moments that spin–orbit coupling brings. The real moments on neptunium, and their order, may be quite different, or they may vanish.", "r²SCAN puts the filled 5f levels of neptunium too high and the empty ones too low, so the real gap may be much wider than r²SCAN's, as it was by 1.5 to 2 eV in our tests of three dioxides.", "r²SCAN+rVV10 can choose the wrong magnetic order, or give one to a crystal that really has none."], "caution": "Some of these results are doubtful; see the notes after them.", "values": {"band_gap_eV": 3.44, "gap_type": "direct", "valence_top_at": "Γ", "conduction_bottom_at": "Γ", "least_direct_gap_eV": 3.44, "band_gap_with_spin_orbit_eV": null}, "structure": {"cell": {"a": 7.473, "c": 12.303}, "sites": [["Pb", "2c", "1/3", "2/3", 0.25], ["In", "2b", 0, 0, 0], ["Np", "2d", "2/3", "1/3", 0.25], ["Cl", "12i", 0.0133, 0.3693, 0.6283]], "relaxed_in": "r²SCAN+rVV10", "starting_structure": "a calculated one from the Alexandria database"}, "ground_state": {"method": "r²SCAN+rVV10", "program": "dft", "energy_above_hull_meV_per_atom": 107, "band_gap_eV": 1.9, "band_gap_with_spin_orbit_eV": 1.56, "magnetic_order": "ferromagnetic", "kind_of_order_is_decided_in_this_method": false}, "notes_on_the_results": {"notes": ["Both edges belong to the majority spin.", "HSE06's state is the lower of two that were found with the d or f orbitals filled differently, by 1 meV per atom.", "HSE06 with spin–orbit coupling isn't set up here for magnets. The change that the coupling makes in r²SCAN+rVV10 would leave a gap of 3.09 eV, but what it does to this partly filled shell there needn't hold in HSE06.", "The remaining notes are on the crystal's structure and ground state.", "The magnetic order is undecided, since the lowest states are too close to rank with confidence.", "The magnetic order is in doubt, since the runs that ranked the orders may have filled the orbitals differently."]}, "run_times": {"this_property": ["HSE06 single point with band energies (18 atoms, 18 k-points, bands at 3 k-points, spin-polarised): 10 min on 16 vCPUs (Intel Xeon).", "HSE06 single point with band energies (18 atoms, 18 k-points, bands at 3 k-points, spin-polarised): 3.1 min on 32 vCPUs (Intel Xeon).", "PBEsol+U single point, 2 runs (18 atoms, 2×2×2 k-mesh, spin-polarised): 35 to 44 s each on 4 vCPUs (Intel Xeon).", "PBEsol+U search for the lowest filling of the orbitals (18 atoms, 2×2×2 k-mesh, spin-polarised, light settings): 2.5 min on 4 vCPUs (Intel Xeon).", "Together these used 4.6 vCPU-hours."]}}